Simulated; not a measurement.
{"formula": "FeCoIr3", "space_group": "R3m", "property": "magnetic ground state among collinear orders", "method": {"name": "r²SCAN", "program": "dft", "known_error": "On metals of V to Ni other than oxides and halides in our tests, it told rightly whether a magnet has a net moment or is an antiferromagnet in 82 of 96, made strong magnets' net moments 14% too large on average, and gave moments to 13 of 22 that have no magnetic order. Its competing phases and elements may have used any of our builds. Put on one zero, their energies agreed within 0.13 meV per atom in nine of ten, but about one magnetic run in fifty ended in another state."}, "notes": ["The moments are spins alone, and a site's is that within a sphere whose radius is about 0.4 of its atom's shortest bond.", "A label such as Ir1 counts that element's sites, in the structure's order.", "The values with spin–orbit coupling rest on a further run, with no atom moved and the spins started along c. All the others leave it out.", "The polarisation is averaged over about 0.1 eV.", "Moments that are too large can reverse the polarisation's sign, as they do in iron.", "r²SCAN puts the magnetic metals Cr, Fe and Co too low in energy beside many of their compounds, so one that has been made can seem unstable, most of all where that element is among its competing phases.", "In our tests r²SCAN made most magnetic metals' net moments too large, a few by over half. A weak moment can be several times too large, and even a large one may not be real."], "caution": "Some of these results are doubtful; see the notes after them.", "values": {"magnetic_order": "ferrimagnetic", "kind_of_order_is_decided_in_this_method": true, "net_moment_μB_per_formula_unit": 0.9, "magnetisation_T": 0.16, "site_moments_μB": {"Fe": 3.05, "Co": -2.04, "Ir1": 0.18, "Ir3": -0.3}, "spin_polarisation_at_fermi_level_percent": 6, "with_spin_orbit": {"sizes_of_spin_moments_μB": {"Fe": 3.02, "Co": 2.02, "Ir": {"from": 0.02, "to": 0.26}}, "net_spin_moment_μB_per_formula_unit": 0.9}, "without_it_on_the_same_k_points": {"sizes_of_spin_moments_μB": {"Fe": 3.03, "Co": 2.04, "Ir": {"from": 0.02, "to": 0.28}}, "net_spin_moment_μB_per_formula_unit": 0.87}, "list_of_orders": [{"order": "the ground state's order (spins opposed in none of the Fe–Fe pairs at 2.68 Å, none of the Co–Co pairs at 2.68 Å, all of the Co–Fe pairs at 4.51 Å and all at 6.45 Å)", "energy_meV_per_magnetic_atom": -52}, {"order": "spins opposed in none of the Fe–Fe pairs at 2.68 Å, none of the Co–Co pairs at 2.68 Å, all of the Co–Fe pairs at 4.51 Å and none at 6.45 Å", "energy_meV_per_magnetic_atom": -35}, {"order": "spins opposed in none of the Fe–Fe pairs at 2.68 Å, none of the Co–Co pairs at 2.68 Å, none of the Co–Fe pairs at 4.51 Å and all at 6.45 Å", "energy_meV_per_magnetic_atom": -15.0}, {"order": "parallel spins", "energy_meV_per_magnetic_atom": 0}]}, "structure": {"cell": {"a": 2.682, "c": 32.022}, "sites": [["Fe", "3a", 0, 0, 0], ["Co", "3a", 0, 0, 0.2018], ["Ir", "3a", 0, 0, 0.3989], ["Ir", "3a", 0, 0, 0.6006], ["Ir", "3a", 0, 0, 0.8041]], "relaxed_in": "r²SCAN", "starting_structure": "a calculated one from the Alexandria database"}, "ground_state": {"method": "r²SCAN", "program": "dft", "energy_above_hull_meV_per_atom": 81}, "notes_on_the_results": {"notes": ["By their coarse meshes of k-points, the list's energies can be several meV off.", "Spins are parallel out to 2.68 Å, and opposed in all of the Co–Fe pairs at 4.49 Å and in none of the Co–Co pairs at 4.64 Å.", "This is the lowest state found from 12 collinear starts. The list's distances and energies, per Fe or Co atom, are from rougher runs with fewer k-points, on the structure relaxed from parallel spins. With the two compared states relaxed and with the full k-points, this state lies 53 meV per Fe or Co atom below parallel spins. The list leaves out further states, from +25 up."]}}